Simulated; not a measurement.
{"formula": "KCeVCl6", "space_group": "P-31c", "property": "refractive index and optical absorption", "method": {"name": "r²SCAN+U+rVV10 by independent particles, moved to HSE06's gap, without excitons, local fields, phonons or spin–orbit coupling", "program": "dft", "known_error": "We have no test on magnets, and in our tests on 54 other crystals with direct gaps over 1.2 eV, it missed the refractive index measured below the gap by 3% on average."}, "notes": ["Spin–orbit coupling, which is left out, splits a partly filled f shell, and may change the gap and this spectrum markedly.", "The onsets share the error of HSE06's gap. In our tests on 44 magnetic insulators of 3d metals, HSE06 missed the measured gap, mostly an edge of absorption, by 0.7 eV on average, and was usually too wide.", "The remaining notes are on the crystal's structure and ground state.", "r²SCAN leaves the 4f electron of trivalent Ce at the Fermi level, which can make an insulator a metal. A partly filled 4f shell has several states in r²SCAN, and a calculation can end in one that is up to 0.1 eV per atom above the lowest.", "Beside the open 4f shell of trivalent Ce, Eu or Yb, the gap in r²SCAN+U+rVV10 usually opens at the 4f levels, and was 4 to 8 times too narrow in our tests on five oxides.", "r²SCAN+U+rVV10 can choose the wrong magnetic order, or give one to a crystal that really has none."], "structure": {"cell": {"a": 6.813, "c": 13.153}, "sites": [["K", "2b", 0, 0, 0], ["Ce", "2c", "1/3", "2/3", 0.25], ["V", "2d", "2/3", "1/3", 0.25], ["Cl", "12i", 0.0292, 0.3793, 0.6369]], "relaxed_in": "r²SCAN+U+rVV10 (U = 1 eV on V)", "starting_structure": "a calculated one from the Alexandria database"}, "values": {"refractive_index_at_long_wavelengths": 1.64, "electronic_permittivity": 2.68, "refractive_index_at_589_nm": 1.66, "refractive_index_at_589_nm_by_polarisation": {"across c": 1.67, "along c": 1.63}, "birefringence_at_long_wavelengths": 0.038, "birefringence_at_589_nm": 0.043, "abbe_number": 48, "onset_of_direct_absorption_at_1_per_μm_eV": 4.39, "onset_above_band_gap_eV": 0.56, "onset_of_direct_absorption_at_10_per_μm_eV": 4.42, "direct_absorption_at_589_nm_per_μm": 0, "efficiency_of_an_ideal_solar_cell_0.5_μm_thick_by_direct_absorption_percent": 0.0}, "ground_state": {"method": "r²SCAN+U+rVV10", "program": "dft", "energy_above_hull_meV_per_atom": 61, "magnetic_order": "antiferromagnetic"}, "notes_on_the_results": {"notes": ["Every transition is moved up by 2.62 eV, which makes the least direct gap 3.83 eV, as in HSE06. That is also its band gap.", "The transition across r²SCAN+U+rVV10's least direct gap is forbidden or nearly so: its Kane energy 2|p|²/m is under 0.01 eV. No transition at that point up to 3.0 eV higher has a mean Kane energy of 1 eV.", "Direct absorption that is under 1 per μm, but can still matter in a thick piece, begins at the least direct gap of 3.83 eV.", "The polarisations' onsets lie close together: their spread, from where one reaches 1 per μm to where all do, is 0.06 eV.", "Up to 11 eV, the mean ε₂, smoothed by 0.1 eV, has peaks of 0.70 at 4.5 eV, 0.24 at 6.1 eV, 3.1 at 9.2 eV and 3.6 at 10.0 eV.", "The shift exceeds the gap that it corrects, so the strength of the absorption near the edge is uncertain. Where that absorption is strong, the index is uncertain too, even at long wavelengths. In a magnet one shift for all transitions is crude, and those within an ion's own shell, which colour many such crystals, are missing. r²SCAN+U+rVV10 misplaces the f levels of Ce, so the transitions from or to them are unreliable."]}, "run_times": {"this_property": ["HSE06 single point with band energies, with its SCF unconverged (36 atoms, 9 k-points, bands at 4 k-points, spin-polarised): 2.9 min on 32 vCPUs (Intel Xeon).", "HSE06 single point with band energies, 2 runs (36 atoms, 9 k-points, bands at 4 k-points, spin-polarised): 12 to 35 min each on 32 vCPUs (Intel Xeon).", "PBEsol+U single point, 2 runs (36 atoms, 9 k-points, spin-polarised): 45 to 70 s each on 4 vCPUs (Intel Xeon).", "PBEsol+U single point (36 atoms, 9 k-points, spin-polarised): 79 s on 16 vCPUs (Intel Xeon).", "PBEsol+U search for the lowest filling of the orbitals (36 atoms, 9 k-points, spin-polarised, light settings): 85 s on 16 vCPUs (AMD EPYC).", "r²SCAN+U+rVV10 single point with independent-particle optics, 2 runs (36 atoms, 48 k-points, spin-polarised): 3.4 min (1 k-point for the optics, 124 empty bands) and 74 min (253 empty bands, k·p interpolation between the k-points) on 16 vCPUs.", "Together these used 48 vCPU-hours."]}}